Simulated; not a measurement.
{"formula": "InGa4Sb5", "space_group": "R3m", "property": "Mössbauer parameters", "of": {"nucleus": "121Sb"}, "method": {"name": "r²SCAN+rVV10", "program": "dft", "known_error": "In our tests its isomer shifts missed 16 measured ones by 0.5 mm/s on average, and its quadrupole couplings missed 83 measured ones of various elements, three of them Sb's, by 10% in the median."}, "notes": ["The parameters are for atoms at rest. Velocities are for the γ ray of 37.13 keV. The coupling is eQVzz, for the ground level's tabulated quadrupole moment Q of −543 mb (Stone, IAEA, INDC(NDS)-0833, 2021). A site's number counts its element's sites in the structure's order.", "The isomer shift is against InSb, from the density at the nucleus by a straight line that is fitted to the measured shifts of 16 sites. In our tests that line put InSb itself at +0.47 mm/s, and not at zero. How well it ranks similar crystals hasn't been tested.", "Spin–orbit coupling is left out, which can move the gradients at and beside In and Sb. In our tests it moved some heavy elements' by next to nothing, and Bi's in Bi₂Se₃ by over half.", "The remaining notes are on the crystal's structure and ground state.", "With spin–orbit coupling a gap in r²SCAN+rVV10 is usually too narrow, so it needn't be nearer the real one than the gap without."], "caution": "The crystal's structure or ground state is in some doubt; see the notes after the results.", "values": {"sites": {"Sb1": {"isomer_shift_mm_per_s": 0.58, "quadrupole_coupling_mm_per_s": 0.25, "Vzz_1e21_V_per_m2": -0.58, "asymmetry": 0, "Vzz_axis": "along c (towards a neighbouring In)"}, "Sb2": {"isomer_shift_mm_per_s": 0.6, "quadrupole_coupling_mm_per_s": 0.69, "Vzz_1e21_V_per_m2": -1.58, "asymmetry": 0, "Vzz_axis": "along c (towards a neighbouring Ga)"}, "Sb3": {"isomer_shift_mm_per_s": 0.63, "quadrupole_coupling_mm_per_s": 0.79, "Vzz_1e21_V_per_m2": -1.79, "asymmetry": 0, "Vzz_axis": "along c (towards a neighbouring Ga)"}, "Sb4": {"isomer_shift_mm_per_s": 0.76, "quadrupole_coupling_mm_per_s": -3.3, "Vzz_1e21_V_per_m2": 7.52, "asymmetry": 0, "Vzz_axis": "along c (towards a neighbouring Ga)"}, "Sb5": {"isomer_shift_mm_per_s": 0.63, "quadrupole_coupling_mm_per_s": 0.75, "Vzz_1e21_V_per_m2": -1.71, "asymmetry": 0, "Vzz_axis": "along c (towards a neighbouring Ga)"}}, "mean_isomer_shift_mm_per_s": 0.64}, "structure": {"cell": {"a": 4.373, "c": 53.734}, "sites": [["In", "3a", 0, 0, 0], ["Ga", "3a", 0, 0, 0.1988], ["Ga", "3a", 0, 0, 0.4017], ["Ga", "3a", 0, 0, 0.5973], ["Ga", "3a", 0, 0, 0.8002], ["Sb", "3a", 0, 0, 0.0523], ["Sb", "3a", 0, 0, 0.248], ["Sb", "3a", 0, 0, 0.4509], ["Sb", "3a", 0, 0, 0.6463], ["Sb", "3a", 0, 0, 0.8495]], "relaxed_in": "r²SCAN+rVV10", "starting_structure": "a calculated one from the Materials Project"}, "ground_state": {"method": "r²SCAN+rVV10", "program": "dft", "energy_above_hull_meV_per_atom": 15, "magnetic_order": "none"}, "notes_on_the_results": {"notes": ["By Löwdin's projections, Sb3's valence shell holds 1.43 s and 3.35 p electrons, of which the p orbital along the axis of Vzz holds 1.12 electrons, and the two across it 1.11 each on average; Sb4's valence shell holds 1.42 s and 3.50 p electrons, of which the p orbital along the axis of Vzz holds 1.12 electrons, and the two across it 1.19 each on average; Sb5's valence shell holds 1.43 s and 3.35 p electrons, of which the p orbital along the axis of Vzz holds 1.12 electrons, and the two across it 1.11 each on average. These counts move charge from anions to cations, so they compare only between sites with like neighbours, and to about 0.03 electron. In our tests an imbalance of under 0.2 electron followed the gradient poorly. In a few test crystals an s electron was worth about −19 mm/s of shift, and a p electron +1.", "The remaining notes are on the crystal's structure and ground state.", "In r²SCAN+rVV10, a gap as narrow as this crystal's is often half the real one, or less."]}, "run_times": {"this_property": ["r²SCAN+rVV10 single point with electric field gradients (10 atoms, 169 k-points): 25 s on 4 vCPUs (AMD EPYC).", "r²SCAN+rVV10 single point (10 atoms, 169 k-points): 36 s on 4 vCPUs (AMD EPYC).", "Together these used 4.1 vCPU-minutes."]}}